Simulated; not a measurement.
{"formula": "C6H14AgClN2O4", "space_group": "P2_1/m", "property": "infrared spectrum", "method": {"name": "r²SCAN+rVV10, from the harmonic vibrations at Γ and the Born charges, with the response to a field in r²SCAN", "program": "dft", "known_error": "In our tests of r²SCAN on 200 measured infrared and Raman lines of 41 crystals, half of the frequencies were within 1.6% and nine in ten within 7%, soft ones worst, but no intensity was compared with a measurement."}, "notes": ["By symmetry, the optical modes are 45Ag + 36Bg, seen in Raman spectra alone; and 38Au + 46Bu, seen in infrared spectra alone.", "Only a few kinds of bond are examined in naming a mode's motion, so it may also stretch others.", "The lines are at their harmonic, transverse frequencies. Stability away from Γ wasn't calculated. Intensities are areas, averaged over directions and for a mole of the formula as it's written. A relative one has the largest as 100, and is null where symmetry forbids the line. Brackets give the direction of the field that is absorbed. Only the main shares of the kinetic energy are given.", "Harmonic stretches of bonds to H lie several per cent above the real ones.", "The remaining notes are on the crystal's structure and ground state.", "r²SCAN+rVV10 puts Cu's and Ag's filled d levels too high, so such a compound's gap is typically 0.6 to 1.1 eV too narrow, and can close."], "caution": "Some of these results are doubtful; see the notes after them.", "values": {"infrared_active_lines": 84, "strongest_line_cm-1": 1049, "its_intensity_km_per_mol": 567, "total_intensity_km_per_mol": 4606, "highest_polar_longitudinal_frequency_cm-1": 3480, "lines": [{"frequency_cm-1": 26, "symmetry": "Au (∥ b)", "relative_intensity": 0, "raman_active": false, "kinetic_energy": "Ag 59%, C 19%"}, {"frequency_cm-1": 35, "symmetry": "Au (∥ b)", "relative_intensity": 0, "raman_active": false, "kinetic_energy": "Ag 75%"}, {"frequency_cm-1": 46, "symmetry": "Bu (⊥ b)", "relative_intensity": 3, "raman_active": false, "kinetic_energy": "O 39%, Ag 25%"}, {"frequency_cm-1": 51, "symmetry": "Ag", "relative_intensity": null, "raman_active": true, "kinetic_energy": "O 54%, Cl 28%", "motion": "shifts ClO₄ groups"}, {"frequency_cm-1": 60, "symmetry": "Ag", "relative_intensity": null, "raman_active": true, "kinetic_energy": "O 83%, Cl 16%"}, {"frequency_cm-1": 62, "symmetry": "Bu (⊥ b)", "relative_intensity": 2, "raman_active": false, "kinetic_energy": "O 55%, Ag 34%"}, {"frequency_cm-1": 63, "symmetry": "Bg", "relative_intensity": null, "raman_active": true, "kinetic_energy": "N 34%, C 33%, H 17%", "motion": "turns C₆H₁₄N₂ groups"}, {"frequency_cm-1": 65, "symmetry": "Bu (⊥ b)", "relative_intensity": 2, "raman_active": false, "kinetic_energy": "Ag 61%, O 24%"}, {"frequency_cm-1": 71, "symmetry": "Au (∥ b)", "relative_intensity": 4, "raman_active": false, "kinetic_energy": "O 43%, Ag 34%, Cl 18%"}, {"frequency_cm-1": 75, "symmetry": "Ag", "relative_intensity": null, "raman_active": true, "kinetic_energy": "O 43%, C 32%"}, {"frequency_cm-1": 76, "symmetry": "Bu (⊥ b)", "relative_intensity": 0, "raman_active": false, "kinetic_energy": "Ag 51%, O 28%, C 15%"}, {"frequency_cm-1": 77, "symmetry": "Bg", "relative_intensity": null, "raman_active": true, "kinetic_energy": "O 41%, C 26%, Cl 20%", "motion": "shifts ClO₄ groups"}, {"frequency_cm-1": 86, "symmetry": "Ag", "relative_intensity": null, "raman_active": true, "kinetic_energy": "O 44%, C 28%"}, {"frequency_cm-1": 92, "symmetry": "Bg", "relative_intensity": null, "raman_active": true, "kinetic_energy": "O 71%, C 17%", "motion": "turns ClO₄ groups"}, {"frequency_cm-1": 99, "symmetry": "Au (∥ b)", "relative_intensity": 0, "raman_active": false, "kinetic_energy": "O 86%", "motion": "turns ClO₄ groups"}, {"frequency_cm-1": 99, "symmetry": "Bu (⊥ b)", "relative_intensity": 3, "raman_active": false, "kinetic_energy": "O 37%, C 32%, Cl 16%"}, {"frequency_cm-1": 111, "symmetry": "Au (∥ b)", "relative_intensity": 0, "raman_active": false, "kinetic_energy": "O 42%, Ag 22%, C 21%"}, {"frequency_cm-1": 119, "symmetry": "Bg", "relative_intensity": null, "raman_active": true, "kinetic_energy": "O 82%", "motion": "turns ClO₄ groups"}, {"frequency_cm-1": 119, "symmetry": "Ag", "relative_intensity": null, "raman_active": true, "kinetic_energy": "C 77%, H 21%"}, {"frequency_cm-1": 121, "symmetry": "Au (∥ b)", "relative_intensity": 0, "raman_active": false, "kinetic_energy": "O 47%, C 17%"}, {"frequency_cm-1": 124, "symmetry": "Bg", "relative_intensity": null, "raman_active": true, "kinetic_energy": "O 45%, C 28%"}, {"frequency_cm-1": 136, "symmetry": "Bu (⊥ b)", "relative_intensity": 0, "raman_active": false, "kinetic_energy": "C 47%, Ag 24%"}, {"frequency_cm-1": 141, "symmetry": "Au (∥ b)", "relative_intensity": 2, "raman_active": false, "kinetic_energy": "C 28%, O 22%, Ag 21%"}, {"frequency_cm-1": 184, "symmetry": "Bg", "relative_intensity": null, "raman_active": true, "kinetic_energy": "C 59%, H 30%"}, {"frequency_cm-1": 188, "symmetry": "Au (∥ b)", "relative_intensity": 2, "raman_active": false, "kinetic_energy": "C 57%, H 30%", "motion": "bends C₆H₁₄N₂ groups"}, {"frequency_cm-1": 208, "symmetry": "Ag", "relative_intensity": null, "raman_active": true, "kinetic_energy": "C 65%, H 21%"}, {"frequency_cm-1": 227, "symmetry": "Bu (⊥ b)", "relative_intensity": 2, "raman_active": false, "kinetic_energy": "C 60%, H 21%"}, {"frequency_cm-1": 284, "symmetry": "Ag", "relative_intensity": null, "raman_active": true, "kinetic_energy": "H 37%, N 35%, C 27%", "motion": "bends C₆H₁₄N₂ groups"}, {"frequency_cm-1": 295, "symmetry": "Bu (⊥ b)", "relative_intensity": 3, "raman_active": false, "kinetic_energy": "H 39%, N 34%, C 26%", "motion": "bends C₆H₁₄N₂ groups"}, {"frequency_cm-1": 302, "symmetry": "Ag", "relative_intensity": null, "raman_active": true, "kinetic_energy": "H 45%, C 38%, N 17%", "motion": "bends C₆H₁₄N₂ groups"}, {"frequency_cm-1": 315, "symmetry": "Bu (⊥ b)", "relative_intensity": 0, "raman_active": false, "kinetic_energy": "H 47%, C 38%", "motion": "bends C₆H₁₄N₂ groups"}, {"frequency_cm-1": 346, "symmetry": "Bg", "relative_intensity": null, "raman_active": true, "kinetic_energy": "N 63%, H 21%, C 17%", "motion": "turns C₆H₁₄N₂ groups"}, {"frequency_cm-1": 369, "symmetry": "Bg", "relative_intensity": null, "raman_active": true, "kinetic_energy": "C 43%, H 41%, N 16%", "motion": "bends C₆H₁₄N₂ groups"}, {"frequency_cm-1": 370, "symmetry": "Au (∥ b)", "relative_intensity": 3, "raman_active": false, "kinetic_energy": "C 43%, H 40%, N 16%", "motion": "bends C₆H₁₄N₂ groups"}, {"frequency_cm-1": 390, "symmetry": "Ag", "relative_intensity": null, "raman_active": true, "kinetic_energy": "N 60%, H 27%", "motion": "bends C₆H₁₄N₂ groups"}, {"frequency_cm-1": 397, "symmetry": "Au (∥ b)", "relative_intensity": 0, "raman_active": false, "kinetic_energy": "N 37%, C 27%, H 20%", "motion": "stretches Ag–N"}, {"frequency_cm-1": 431, "symmetry": "Bg", "relative_intensity": null, "raman_active": true, "kinetic_energy": "C 54%, N 24%, H 22%", "motion": "bends C₆H₁₄N₂ groups"}, {"frequency_cm-1": 433, "symmetry": "Au (∥ b)", "relative_intensity": 0, "raman_active": false, "kinetic_energy": "C 42%, N 31%, H 21%", "motion": "bends C₆H₁₄N₂ groups"}, {"frequency_cm-1": 436, "symmetry": "Bu (⊥ b)", "relative_intensity": 2, "raman_active": false, "kinetic_energy": "N 48%, H 23%, Ag 15%", "motion": "bends C₆H₁₄N₂ groups"}, {"frequency_cm-1": 442, "symmetry": "Ag", "relative_intensity": null, "raman_active": true, "kinetic_energy": "O 38%, C 34%, N 15%", "motion": "bends C₆H₁₄N₂ groups"}, {"frequency_cm-1": 445, "symmetry": "Bu (⊥ b)", "relative_intensity": 0, "raman_active": false, "kinetic_energy": "O 58%, C 23%", "motion": "bends ClO₄ groups"}, {"frequency_cm-1": 447, "symmetry": "Bu (⊥ b)", "relative_intensity": 0, "raman_active": false, "kinetic_energy": "O 41%, C 33%", "motion": "bends C₆H₁₄N₂ groups"}, {"frequency_cm-1": 448, "symmetry": "Ag", "relative_intensity": null, "raman_active": true, "kinetic_energy": "O 61%, C 22%", "motion": "bends ClO₄ groups"}, {"frequency_cm-1": 462, "symmetry": "Au (∥ b)", "relative_intensity": 0, "raman_active": false, "kinetic_energy": "O 99%", "motion": "bends ClO₄ groups"}, {"frequency_cm-1": 462, "symmetry": "Bg", "relative_intensity": null, "raman_active": true, "kinetic_energy": "O 99%", "motion": "bends ClO₄ groups"}, {"frequency_cm-1": 514, "symmetry": "Ag", "relative_intensity": null, "raman_active": true, "kinetic_energy": "H 53%, C 35%", "motion": "bends C₆H₁₄N₂ groups"}, {"frequency_cm-1": 525, "symmetry": "Bu (⊥ b)", "relative_intensity": 2, "raman_active": false, "kinetic_energy": "H 51%, C 31%, N 16%", "motion": "bends C₆H₁₄N₂ groups"}, {"frequency_cm-1": 565, "symmetry": "Bg", "relative_intensity": null, "raman_active": true, "kinetic_energy": "C 37%, H 31%, N 31%", "motion": "bends C₆H₁₄N₂ groups"}, {"frequency_cm-1": 577, "symmetry": "Ag", "relative_intensity": null, "raman_active": true, "kinetic_energy": "H 39%, C 32%, N 28%", "motion": "bends C₆H₁₄N₂ groups"}, {"frequency_cm-1": 583, "symmetry": "Au (∥ b)", "relative_intensity": 0, "raman_active": false, "kinetic_energy": "N 36%, C 34%, H 29%", "motion": "bends C₆H₁₄N₂ groups"}, {"frequency_cm-1": 585, "symmetry": "Bu (⊥ b)", "relative_intensity": 0, "raman_active": false, "kinetic_energy": "H 35%, C 32%, N 32%", "motion": "bends C₆H₁₄N₂ groups"}, {"frequency_cm-1": 606, "symmetry": "Bu (⊥ b)", "relative_intensity": 11, "raman_active": false, "kinetic_energy": "O 79%, Cl 21%", "motion": "bends ClO₄ groups"}, {"frequency_cm-1": 608, "symmetry": "Ag", "relative_intensity": null, "raman_active": true, "kinetic_energy": "O 79%, Cl 20%", "motion": "bends ClO₄ groups"}, {"frequency_cm-1": 613, "symmetry": "Au (∥ b)", "relative_intensity": 10, "raman_active": false, "kinetic_energy": "O 79%, Cl 20%", "motion": "bends ClO₄ groups"}, {"frequency_cm-1": 616, "symmetry": "Bg", "relative_intensity": null, "raman_active": true, "kinetic_energy": "O 80%, Cl 20%", "motion": "bends ClO₄ groups"}, {"frequency_cm-1": 618, "symmetry": "Bu (⊥ b)", "relative_intensity": 10, "raman_active": false, "kinetic_energy": "O 79%, Cl 21%", "motion": "bends ClO₄ groups"}, {"frequency_cm-1": 618, "symmetry": "Ag", "relative_intensity": null, "raman_active": true, "kinetic_energy": "O 79%, Cl 21%", "motion": "bends ClO₄ groups"}, {"frequency_cm-1": 667, "symmetry": "Ag", "relative_intensity": null, "raman_active": true, "kinetic_energy": "H 77%, N 19%", "motion": "bends C₆H₁₄N₂ groups"}, {"frequency_cm-1": 671, "symmetry": "Bg", "relative_intensity": null, "raman_active": true, "kinetic_energy": "H 76%, N 19%", "motion": "bends C₆H₁₄N₂ groups"}, {"frequency_cm-1": 688, "symmetry": "Bu (⊥ b)", "relative_intensity": 12, "raman_active": false, "kinetic_energy": "H 74%, N 22%", "motion": "bends C₆H₁₄N₂ groups"}, {"frequency_cm-1": 693, "symmetry": "Au (∥ b)", "relative_intensity": 6, "raman_active": false, "kinetic_energy": "H 73%, N 22%", "motion": "bends C₆H₁₄N₂ groups"}, {"frequency_cm-1": 807, "symmetry": "Ag", "relative_intensity": null, "raman_active": true, "kinetic_energy": "H 54%, C 45%", "motion": "bends C₆H₁₄N₂ groups"}, {"frequency_cm-1": 808, "symmetry": "Bu (⊥ b)", "relative_intensity": 0, "raman_active": false, "kinetic_energy": "H 54%, C 45%", "motion": "bends C₆H₁₄N₂ groups"}, {"frequency_cm-1": 864, "symmetry": "Bg", "relative_intensity": null, "raman_active": true, "kinetic_energy": "H 52%, C 43%", "motion": "bends C₆H₁₄N₂ groups"}, {"frequency_cm-1": 873, "symmetry": "Au (∥ b)", "relative_intensity": 0, "raman_active": false, "kinetic_energy": "C 50%, H 44%"}, {"frequency_cm-1": 896, "symmetry": "Ag", "relative_intensity": null, "raman_active": true, "kinetic_energy": "C 50%, H 48%", "motion": "bends C₆H₁₄N₂ groups"}, {"frequency_cm-1": 900, "symmetry": "Bu (⊥ b)", "relative_intensity": 3, "raman_active": false, "kinetic_energy": "C 51%, H 48%", "motion": "bends C₆H₁₄N₂ groups"}, {"frequency_cm-1": 905, "symmetry": "Bg", "relative_intensity": null, "raman_active": true, "kinetic_energy": "H 54%, C 44%", "motion": "bends C₆H₁₄N₂ groups"}, {"frequency_cm-1": 913, "symmetry": "Au (∥ b)", "relative_intensity": 4, "raman_active": false, "kinetic_energy": "H 64%, C 35%", "motion": "bends C₆H₁₄N₂ groups"}, {"frequency_cm-1": 933, "symmetry": "Bu (⊥ b)", "relative_intensity": 2, "raman_active": false, "kinetic_energy": "O 100%", "motion": "stretches Cl–O symmetrically"}, {"frequency_cm-1": 934, "symmetry": "Ag", "relative_intensity": null, "raman_active": true, "kinetic_energy": "O 100%", "motion": "stretches Cl–O symmetrically"}, {"frequency_cm-1": 952, "symmetry": "Ag", "relative_intensity": null, "raman_active": true, "kinetic_energy": "C 50%, H 50%", "motion": "bends C₆H₁₄N₂ groups"}, {"frequency_cm-1": 953, "symmetry": "Bu (⊥ b)", "relative_intensity": 1, "raman_active": false, "kinetic_energy": "H 54%, C 44%", "motion": "bends C₆H₁₄N₂ groups"}, {"frequency_cm-1": 972, "symmetry": "Ag", "relative_intensity": null, "raman_active": true, "kinetic_energy": "C 51%, H 39%", "motion": "bends C₆H₁₄N₂ groups"}, {"frequency_cm-1": 973, "symmetry": "Bu (⊥ b)", "relative_intensity": 4, "raman_active": false, "kinetic_energy": "C 53%, H 37%", "motion": "bends C₆H₁₄N₂ groups"}, {"frequency_cm-1": 1014, "symmetry": "Bg", "relative_intensity": null, "raman_active": true, "kinetic_energy": "C 55%, N 25%, H 20%", "motion": "stretches C–N"}, {"frequency_cm-1": 1014, "symmetry": "Au (∥ b)", "relative_intensity": 6, "raman_active": false, "kinetic_energy": "C 54%, N 24%, H 21%", "motion": "stretches C–N"}, {"frequency_cm-1": 1047, "symmetry": "Au (∥ b)", "relative_intensity": 0, "raman_active": false, "kinetic_energy": "H 54%, C 39%"}, {"frequency_cm-1": 1049, "symmetry": "Bu (⊥ b)", "relative_intensity": 100, "raman_active": false, "kinetic_energy": "H 38%, O 26%, Cl 20%"}, {"frequency_cm-1": 1049, "symmetry": "Bg", "relative_intensity": null, "raman_active": true, "kinetic_energy": "H 55%, C 39%", "motion": "bends C₆H₁₄N₂ groups"}, {"frequency_cm-1": 1058, "symmetry": "Ag", "relative_intensity": null, "raman_active": true, "kinetic_energy": "H 51%, C 20%, O 15%", "motion": "bends C₆H₁₄N₂ groups"}, {"frequency_cm-1": 1065, "symmetry": "Ag", "relative_intensity": null, "raman_active": true, "kinetic_energy": "H 47%, C 36%"}, {"frequency_cm-1": 1068, "symmetry": "Au (∥ b)", "relative_intensity": 78, "raman_active": false, "kinetic_energy": "H 55%, O 24%, Cl 18%", "motion": "bends C₆H₁₄N₂ groups"}, {"frequency_cm-1": 1068, "symmetry": "Bu (⊥ b)", "relative_intensity": 10, "raman_active": false, "kinetic_energy": "H 50%, C 36%"}, {"frequency_cm-1": 1076, "symmetry": "Ag", "relative_intensity": null, "raman_active": true, "kinetic_energy": "O 29%, C 24%, Cl 23%"}, {"frequency_cm-1": 1081, "symmetry": "Bu (⊥ b)", "relative_intensity": 69, "raman_active": false, "kinetic_energy": "O 28%, C 26%, Cl 23%"}, {"frequency_cm-1": 1086, "symmetry": "Bg", "relative_intensity": null, "raman_active": true, "kinetic_energy": "H 96%", "motion": "bends C₆H₁₄N₂ groups"}, {"frequency_cm-1": 1090, "symmetry": "Bg", "relative_intensity": null, "raman_active": true, "kinetic_energy": "H 49%, C 45%"}, {"frequency_cm-1": 1091, "symmetry": "Au (∥ b)", "relative_intensity": 5, "raman_active": false, "kinetic_energy": "H 72%, C 26%", "motion": "bends C₆H₁₄N₂ groups"}, {"frequency_cm-1": 1093, "symmetry": "Bu (⊥ b)", "relative_intensity": 92, "raman_active": false, "kinetic_energy": "O 44%, Cl 35%", "motion": "stretches Cl–O antisymmetrically"}, {"frequency_cm-1": 1098, "symmetry": "Ag", "relative_intensity": null, "raman_active": true, "kinetic_energy": "O 36%, Cl 29%, C 18%", "motion": "stretches Cl–O antisymmetrically"}, {"frequency_cm-1": 1099, "symmetry": "Au (∥ b)", "relative_intensity": 11, "raman_active": false, "kinetic_energy": "H 64%, C 28%", "motion": "bends C₆H₁₄N₂ groups"}, {"frequency_cm-1": 1108, "symmetry": "Bg", "relative_intensity": null, "raman_active": true, "kinetic_energy": "H 89%", "motion": "bends C₆H₁₄N₂ groups"}, {"frequency_cm-1": 1112, "symmetry": "Ag", "relative_intensity": null, "raman_active": true, "kinetic_energy": "C 30%, H 22%, O 21%"}, {"frequency_cm-1": 1115, "symmetry": "Bu (⊥ b)", "relative_intensity": 28, "raman_active": false, "kinetic_energy": "H 36%, C 36%, N 17%"}, {"frequency_cm-1": 1117, "symmetry": "Au (∥ b)", "relative_intensity": 31, "raman_active": false, "kinetic_energy": "H 47%, O 27%, Cl 21%"}, {"frequency_cm-1": 1127, "symmetry": "Bg", "relative_intensity": null, "raman_active": true, "kinetic_energy": "O 50%, Cl 39%", "motion": "stretches Cl–O antisymmetrically"}, {"frequency_cm-1": 1180, "symmetry": "Bg", "relative_intensity": null, "raman_active": true, "kinetic_energy": "H 77%, C 19%", "motion": "bends C₆H₁₄N₂ groups"}, {"frequency_cm-1": 1183, "symmetry": "Au (∥ b)", "relative_intensity": 0, "raman_active": false, "kinetic_energy": "H 78%, C 19%", "motion": "bends C₆H₁₄N₂ groups"}, {"frequency_cm-1": 1197, "symmetry": "Bu (⊥ b)", "relative_intensity": 19, "raman_active": false, "kinetic_energy": "C 49%, H 47%", "motion": "bends C₆H₁₄N₂ groups"}, {"frequency_cm-1": 1197, "symmetry": "Ag", "relative_intensity": null, "raman_active": true, "kinetic_energy": "H 48%, C 46%", "motion": "bends C₆H₁₄N₂ groups"}, {"frequency_cm-1": 1258, "symmetry": "Bg", "relative_intensity": null, "raman_active": true, "kinetic_energy": "H 76%, C 20%", "motion": "bends C₆H₁₄N₂ groups"}, {"frequency_cm-1": 1261, "symmetry": "Au (∥ b)", "relative_intensity": 0, "raman_active": false, "kinetic_energy": "H 77%, C 17%", "motion": "bends C₆H₁₄N₂ groups"}, {"frequency_cm-1": 1261, "symmetry": "Ag", "relative_intensity": null, "raman_active": true, "kinetic_energy": "H 79%, C 17%", "motion": "bends C₆H₁₄N₂ groups"}, {"frequency_cm-1": 1270, "symmetry": "Bu (⊥ b)", "relative_intensity": 0, "raman_active": false, "kinetic_energy": "H 80%, C 17%", "motion": "bends C₆H₁₄N₂ groups"}, {"frequency_cm-1": 1289, "symmetry": "Au (∥ b)", "relative_intensity": 0, "raman_active": false, "kinetic_energy": "H 76%, C 22%", "motion": "bends C₆H₁₄N₂ groups"}, {"frequency_cm-1": 1296, "symmetry": "Bu (⊥ b)", "relative_intensity": 0, "raman_active": false, "kinetic_energy": "H 79%, C 20%", "motion": "bends C₆H₁₄N₂ groups"}, {"frequency_cm-1": 1296, "symmetry": "Bg", "relative_intensity": null, "raman_active": true, "kinetic_energy": "H 75%, C 22%", "motion": "bends C₆H₁₄N₂ groups"}, {"frequency_cm-1": 1301, "symmetry": "Ag", "relative_intensity": null, "raman_active": true, "kinetic_energy": "H 78%, C 21%", "motion": "bends C₆H₁₄N₂ groups"}, {"frequency_cm-1": 1308, "symmetry": "Bg", "relative_intensity": null, "raman_active": true, "kinetic_energy": "H 78%, C 20%", "motion": "bends C₆H₁₄N₂ groups"}, {"frequency_cm-1": 1308, "symmetry": "Au (∥ b)", "relative_intensity": 0, "raman_active": false, "kinetic_energy": "H 80%, C 17%", "motion": "bends C₆H₁₄N₂ groups"}, {"frequency_cm-1": 1333, "symmetry": "Bu (⊥ b)", "relative_intensity": 0, "raman_active": false, "kinetic_energy": "H 75%, C 21%", "motion": "bends C₆H₁₄N₂ groups"}, {"frequency_cm-1": 1334, "symmetry": "Ag", "relative_intensity": null, "raman_active": true, "kinetic_energy": "H 73%, C 25%", "motion": "bends C₆H₁₄N₂ groups"}, {"frequency_cm-1": 1338, "symmetry": "Bg", "relative_intensity": null, "raman_active": true, "kinetic_energy": "H 78%, C 21%", "motion": "bends C₆H₁₄N₂ groups"}, {"frequency_cm-1": 1338, "symmetry": "Au (∥ b)", "relative_intensity": 0, "raman_active": false, "kinetic_energy": "H 78%, C 21%", "motion": "bends C₆H₁₄N₂ groups"}, {"frequency_cm-1": 1363, "symmetry": "Au (∥ b)", "relative_intensity": 0, "raman_active": false, "kinetic_energy": "H 71%, C 29%", "motion": "bends C₆H₁₄N₂ groups"}, {"frequency_cm-1": 1366, "symmetry": "Bg", "relative_intensity": null, "raman_active": true, "kinetic_energy": "H 72%, C 28%", "motion": "bends C₆H₁₄N₂ groups"}, {"frequency_cm-1": 1379, "symmetry": "Ag", "relative_intensity": null, "raman_active": true, "kinetic_energy": "H 63%, C 35%", "motion": "bends C₆H₁₄N₂ groups"}, {"frequency_cm-1": 1381, "symmetry": "Bu (⊥ b)", "relative_intensity": 4, "raman_active": false, "kinetic_energy": "H 61%, C 37%", "motion": "bends C₆H₁₄N₂ groups"}, {"frequency_cm-1": 1390, "symmetry": "Au (∥ b)", "relative_intensity": 10, "raman_active": false, "kinetic_energy": "H 56%, C 43%", "motion": "bends C₆H₁₄N₂ groups"}, {"frequency_cm-1": 1393, "symmetry": "Bg", "relative_intensity": null, "raman_active": true, "kinetic_energy": "H 56%, C 42%", "motion": "bends C₆H₁₄N₂ groups"}, {"frequency_cm-1": 1400, "symmetry": "Bu (⊥ b)", "relative_intensity": 0, "raman_active": false, "kinetic_energy": "H 54%, C 42%", "motion": "bends C₆H₁₄N₂ groups"}, {"frequency_cm-1": 1401, "symmetry": "Ag", "relative_intensity": null, "raman_active": true, "kinetic_energy": "H 55%, C 41%", "motion": "bends C₆H₁₄N₂ groups"}, {"frequency_cm-1": 1406, "symmetry": "Au (∥ b)", "relative_intensity": 1, "raman_active": false, "kinetic_energy": "H 60%, C 38%", "motion": "bends C₆H₁₄N₂ groups"}, {"frequency_cm-1": 1406, "symmetry": "Bg", "relative_intensity": null, "raman_active": true, "kinetic_energy": "H 61%, C 37%", "motion": "bends C₆H₁₄N₂ groups"}, {"frequency_cm-1": 1455, "symmetry": "Au (∥ b)", "relative_intensity": 0, "raman_active": false, "kinetic_energy": "H 89%", "motion": "bends C₆H₁₄N₂ groups"}, {"frequency_cm-1": 1457, "symmetry": "Bu (⊥ b)", "relative_intensity": 2, "raman_active": false, "kinetic_energy": "H 92%", "motion": "bends C₆H₁₄N₂ groups"}, {"frequency_cm-1": 1460, "symmetry": "Ag", "relative_intensity": null, "raman_active": true, "kinetic_energy": "H 92%", "motion": "bends C₆H₁₄N₂ groups"}, {"frequency_cm-1": 1464, "symmetry": "Bu (⊥ b)", "relative_intensity": 6, "raman_active": false, "kinetic_energy": "H 92%", "motion": "bends C₆H₁₄N₂ groups"}, {"frequency_cm-1": 1478, "symmetry": "Bg", "relative_intensity": null, "raman_active": true, "kinetic_energy": "H 91%", "motion": "bends C₆H₁₄N₂ groups"}, {"frequency_cm-1": 1479, "symmetry": "Ag", "relative_intensity": null, "raman_active": true, "kinetic_energy": "H 93%", "motion": "bends C₆H₁₄N₂ groups"}, {"frequency_cm-1": 1503, "symmetry": "Bu (⊥ b)", "relative_intensity": 2, "raman_active": false, "kinetic_energy": "H 92%", "motion": "bends C₆H₁₄N₂ groups"}, {"frequency_cm-1": 1507, "symmetry": "Ag", "relative_intensity": null, "raman_active": true, "kinetic_energy": "H 92%", "motion": "bends C₆H₁₄N₂ groups"}, {"frequency_cm-1": 1628, "symmetry": "Bg", "relative_intensity": null, "raman_active": true, "kinetic_energy": "H 93%", "motion": "bends C₆H₁₄N₂ groups"}, {"frequency_cm-1": 1629, "symmetry": "Au (∥ b)", "relative_intensity": 15, "raman_active": false, "kinetic_energy": "H 92%", "motion": "bends C₆H₁₄N₂ groups"}, {"frequency_cm-1": 1635, "symmetry": "Ag", "relative_intensity": null, "raman_active": true, "kinetic_energy": "H 93%", "motion": "bends C₆H₁₄N₂ groups"}, {"frequency_cm-1": 1637, "symmetry": "Bu (⊥ b)", "relative_intensity": 11, "raman_active": false, "kinetic_energy": "H 92%", "motion": "bends C₆H₁₄N₂ groups"}, {"frequency_cm-1": 2962, "symmetry": "Au (∥ b)", "relative_intensity": 0, "raman_active": false, "kinetic_energy": "H 93%", "motion": "stretches C–H"}, {"frequency_cm-1": 2962, "symmetry": "Bu (⊥ b)", "relative_intensity": 9, "raman_active": false, "kinetic_energy": "H 93%", "motion": "stretches C–H"}, {"frequency_cm-1": 2962, "symmetry": "Ag", "relative_intensity": null, "raman_active": true, "kinetic_energy": "H 93%", "motion": "stretches C–H"}, {"frequency_cm-1": 2962, "symmetry": "Bg", "relative_intensity": null, "raman_active": true, "kinetic_energy": "H 93%", "motion": "stretches C–H"}, {"frequency_cm-1": 2984, "symmetry": "Bu (⊥ b)", "relative_intensity": 20, "raman_active": false, "kinetic_energy": "H 93%", "motion": "stretches C–H"}, {"frequency_cm-1": 2984, "symmetry": "Ag", "relative_intensity": null, "raman_active": true, "kinetic_energy": "H 93%", "motion": "stretches C–H"}, {"frequency_cm-1": 3010, "symmetry": "Au (∥ b)", "relative_intensity": 7, "raman_active": false, "kinetic_energy": "H 95%", "motion": "stretches C–H symmetrically"}, {"frequency_cm-1": 3010, "symmetry": "Bu (⊥ b)", "relative_intensity": 6, "raman_active": false, "kinetic_energy": "H 95%", "motion": "stretches C–H symmetrically"}, {"frequency_cm-1": 3013, "symmetry": "Ag", "relative_intensity": null, "raman_active": true, "kinetic_energy": "H 95%", "motion": "stretches C–H symmetrically"}, {"frequency_cm-1": 3013, "symmetry": "Bu (⊥ b)", "relative_intensity": 9, "raman_active": false, "kinetic_energy": "H 95%", "motion": "stretches C–H symmetrically"}, {"frequency_cm-1": 3019, "symmetry": "Ag", "relative_intensity": null, "raman_active": true, "kinetic_energy": "H 95%", "motion": "stretches C–H symmetrically"}, {"frequency_cm-1": 3019, "symmetry": "Bg", "relative_intensity": null, "raman_active": true, "kinetic_energy": "H 95%", "motion": "stretches C–H symmetrically"}, {"frequency_cm-1": 3058, "symmetry": "Ag", "relative_intensity": null, "raman_active": true, "kinetic_energy": "H 91%", "motion": "stretches C–H antisymmetrically"}, {"frequency_cm-1": 3060, "symmetry": "Bu (⊥ b)", "relative_intensity": 9, "raman_active": false, "kinetic_energy": "H 91%", "motion": "stretches C–H antisymmetrically"}, {"frequency_cm-1": 3066, "symmetry": "Bg", "relative_intensity": null, "raman_active": true, "kinetic_energy": "H 91%", "motion": "stretches C–H antisymmetrically"}, {"frequency_cm-1": 3072, "symmetry": "Au (∥ b)", "relative_intensity": 3, "raman_active": false, "kinetic_energy": "H 91%", "motion": "stretches C–H antisymmetrically"}, {"frequency_cm-1": 3073, "symmetry": "Ag", "relative_intensity": null, "raman_active": true, "kinetic_energy": "H 91%", "motion": "stretches C–H antisymmetrically"}, {"frequency_cm-1": 3078, "symmetry": "Bu (⊥ b)", "relative_intensity": 7, "raman_active": false, "kinetic_energy": "H 91%", "motion": "stretches C–H antisymmetrically"}, {"frequency_cm-1": 3154, "symmetry": "Ag", "relative_intensity": null, "raman_active": true, "kinetic_energy": "H 92%", "motion": "stretches C–H"}, {"frequency_cm-1": 3154, "symmetry": "Bu (⊥ b)", "relative_intensity": 0, "raman_active": false, "kinetic_energy": "H 92%", "motion": "stretches C–H"}, {"frequency_cm-1": 3407, "symmetry": "Au (∥ b)", "relative_intensity": 37, "raman_active": false, "kinetic_energy": "H 96%", "motion": "stretches N–H symmetrically"}, {"frequency_cm-1": 3409, "symmetry": "Bg", "relative_intensity": null, "raman_active": true, "kinetic_energy": "H 96%", "motion": "stretches N–H symmetrically"}, {"frequency_cm-1": 3411, "symmetry": "Bu (⊥ b)", "relative_intensity": 18, "raman_active": false, "kinetic_energy": "H 96%", "motion": "stretches N–H symmetrically"}, {"frequency_cm-1": 3413, "symmetry": "Ag", "relative_intensity": null, "raman_active": true, "kinetic_energy": "H 96%", "motion": "stretches N–H symmetrically"}, {"frequency_cm-1": 3473, "symmetry": "Au (∥ b)", "relative_intensity": 12, "raman_active": false, "kinetic_energy": "H 92%", "motion": "stretches N–H antisymmetrically"}, {"frequency_cm-1": 3474, "symmetry": "Bg", "relative_intensity": null, "raman_active": true, "kinetic_energy": "H 92%", "motion": "stretches N–H antisymmetrically"}, {"frequency_cm-1": 3475, "symmetry": "Bu (⊥ b)", "relative_intensity": 77, "raman_active": false, "kinetic_energy": "H 92%", "motion": "stretches N–H antisymmetrically"}, {"frequency_cm-1": 3476, "symmetry": "Ag", "relative_intensity": null, "raman_active": true, "kinetic_energy": "H 92%", "motion": "stretches N–H antisymmetrically"}]}, "structure": {"cell": {"a": 6.211, "b": 9.758, "c": 8.314, "beta": 107.01}, "sites": [["Ag", "2a", 0, 0, 0], ["C", "2e", 0.2537, 0.25, 0.2554], ["C", "2e", 0.6882, 0.25, 0.1935], ["C", "4f", 0.3947, 0.1204, 0.2828], ["C", "4f", 0.4544, 0.6205, 0.8316], ["O", "2e", 0.0982, 0.25, 0.8217], ["O", "2e", 0.4313, 0.25, 0.7361], ["O", "4f", 0.1084, 0.1281, 0.5782], ["N", "4f", 0.2416, 0.0002, 0.2455], ["H", "2e", 0.1428, 0.25, 0.3351], ["H", "2e", 0.148, 0.25, 0.1238], ["H", "2e", 0.7882, 0.25, 0.1049], ["H", "2e", 0.8068, 0.25, 0.3202], ["H", "4f", 0.1535, 0.5062, 0.3314], ["H", "4f", 0.3352, 0.5872, 0.2577], ["H", "4f", 0.3464, 0.5297, 0.8078], ["H", "4f", 0.438, 0.1157, 0.038], ["H", "4f", 0.4991, 0.115, 0.4147], ["Cl", "2e", 0.1858, 0.25, 0.678]], "relaxed_in": "r²SCAN+rVV10", "starting_structure": "a measured one from the Crystallography Open Database"}, "ground_state": {"method": "r²SCAN+rVV10", "program": "dft", "energy_above_hull_meV_per_atom": 445, "magnetic_order": "none"}, "notes_on_the_results": {"notes": ["The second strongest line, at 1093 cm⁻¹, is 92% as strong as the strongest, so a small error could make them change places.", "The Born charges, as means over directions and each element's atoms, are 0.88 for Ag, 0.16 for C, −1.25 for O, −0.68 for N, 0.07 for H and 3.46 for Cl. A line's dipole needn't follow from the mean Born charges, since their principal values run from 0.58 to 1.16 for Ag, from −0.20 to 0.76 for C, from −2.21 to −0.75 for O and from −0.29 to 0.52 for H.", "The lowest vibration at Γ, at 26 cm⁻¹, is too near zero to tell whether the crystal would distort.", "The remaining notes are on the crystal's structure and ground state.", "Its volume ends 5% smaller than in the measured structure from which it began. The calculation leaves out thermal and zero-point expansion."]}, "run_times": {"this_property": ["r²SCAN+rVV10 finite-difference Γ-point phonons with their ground state (56 atoms, 20 k-points): 16 min on 16 vCPUs (Intel Xeon).", "r²SCAN DFPT permittivity and Born charges with their ground state (56 atoms, 20 k-points, further k-points of its own for the field's response): 32 s on 16 vCPUs (Intel Xeon).", "Together these used 4.5 vCPU-hours."]}}